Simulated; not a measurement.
{"formula": "Bi2ZnB2O7", "space_group": "Pba2", "property": "the elastic constants, and the bulk, shear and Young's moduli", "method": {"name": "small strains, starting from the crystal as relaxed in BEEF-vdW", "program": "VASP 6.6.1", "run_in": "BEEF-vdW", "as_run": ["VASP strained the relaxed crystal, in BEEF-vdW."], "in_general": "The cell is strained slightly along each independent direction, its atoms are relaxed, and the elastic constants are read from the stresses, in the ground state's own method and magnetic order. The moduli are Hill's means for a dense polycrystal at 0 K. They say how a perfect crystal gives at first, and nothing of when it yields or breaks. Our DFT code, VASP or ABINIT gives the forces and stresses, and our own scripts fit the constants to them. Outside our DFT code they also relax the atoms, and they correct VASP's stress for its cutoff."}, "notes": ["VASP strained the relaxed crystal, in BEEF-vdW."], "structure": {"cell": {"a": 10.993, "b": 11.164, "c": 4.975}, "sites": [["Bi", "4c", 0.0164, 0.1884, 0], ["Bi", "4c", 0.18, 0.5326, -0.0009], ["Zn", "4c", 0.2422, 0.2598, 0.5105], ["B", "4c", 0.0136, 0.6266, 0.4553], ["B", "4c", 0.115, 0.9784, 0.497], ["O", "2a", 0, 0, 0.6198], ["O", "2b", 0, 0.5, 0.3629], ["O", "4c", 0.0192, 0.6398, 0.7486], ["O", "4c", 0.0877, 0.3002, 0.3308], ["O", "4c", 0.1282, 0.6728, 0.3141], ["O", "4c", 0.1346, 0.0191, 0.2428], ["O", "4c", 0.195, 0.9148, 0.649], ["O", "4c", 0.201, 0.1753, 0.8439]], "relaxed_in": "BEEF-vdW", "starting_structure": "a measured one from the Crystallography Open Database"}, "values": {"bulk_modulus_in_GPa": 87, "shear_modulus_in_GPa": 45, "Young's_modulus_in_GPa": 115}, "notes_on_the_results": {"notes": ["Elastic constants in GPa (atoms relaxed under strains of about 1%, x along a and y in the plane of a and b): C₁₁ = 152, C₁₂ = 53.0, C₁₃ = 57.3, C₂₂ = 117, C₂₃ = 72.2, C₃₃ = 159, C₄₄ = 50.8, C₅₅ = 50.6, C₆₆ = 44.7.", "A polycrystal, by Hill's mean: bulk modulus 87.2 GPa, shear modulus 44.7 GPa, Young's modulus 115 GPa, Poisson's ratio 0.28."]}, "run_times": {"this_calculation": ["The learned potential PET-OMat, finite-difference Hessian to precondition DFT's relaxation, 7 runs (48 atoms): 17 to 36 s each on 4 vCPUs (AMD EPYC), summing to 3.0 min.", "VASP, BEEF-vdW relaxation in a fixed cell for the elastic constants, 7 runs (48 atoms, 32 k-points): from 18 min (2 steps) to 39 min (4 steps) on 32 vCPUs, summing to 3.0 h.", "Together these used 95 vCPU-hours."]}}